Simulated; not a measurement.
{"formula": "CaCuMg14O16", "space_group": "Pmmm", "property": "magnetic ground state among collinear orders", "method": {"name": "r²SCAN+U (U = 3 eV on Cu)", "program": "dft", "known_error": "It can choose the wrong order, or give one to a crystal that really has none, and on three antiferromagnets of divalent Cu in our tests, r²SCAN with a U made the strongest coupling 1.3 to 1.9 times the measured one. Its competing phases and elements may have used any of our builds. Put on one zero, their energies agreed within 0.13 meV per atom in nine of ten, but about one magnetic run in fifty ended in another state."}, "notes": ["The moments are spins alone, and a site's is that within a sphere whose radius is about 0.4 of its atom's shortest bond.", "A label such as O5 counts that element's sites, in the structure's order.", "In our tests on ten oxides and oxychlorides of divalent Cu, the gap in r²SCAN with a U missed measured ones by 0.4 eV on average, and was from 1.0 too narrow to 0.4 too wide."], "caution": "Some of these results are doubtful; see the notes after them.", "values": {"magnetic_order": "antiferromagnetic", "kind_of_order_is_decided_in_this_method": true, "net_moment_μB_per_formula_unit": 0.0, "site_moments_μB": {"Cu": [0.68, -0.68], "O5": [0.07, -0.07]}, "list_of_orders": [{"order": "the ground state's order (spins opposed in all of the Cu–Cu pairs at 4.28 Å, all at 8.42 Å and all at 8.56 Å)", "energy_meV_per_magnetic_atom": -18.9}, {"order": "spins opposed in all of the Cu–Cu pairs at 4.28 Å, all at 8.42 Å and none at 8.56 Å", "energy_meV_per_magnetic_atom": -18.9}, {"order": "spins opposed in all of the Cu–Cu pairs at 4.28 Å, none at 8.42 Å and none at 8.56 Å", "energy_meV_per_magnetic_atom": -17.3}, {"order": "spins opposed in all of the Cu–Cu pairs at 4.28 Å, none at 8.42 Å and all at 8.56 Å", "energy_meV_per_magnetic_atom": -17.3}, {"order": "parallel spins", "energy_meV_per_magnetic_atom": 0}]}, "structure": {"cell": {"a": 4.273, "b": 8.414, "c": 8.571}, "sites": [["Ca", "1a", 0, 0, 0], ["Cu", "1e", 0, 0.5, 0], ["Mg", "1c", 0, 0, 0.5], ["Mg", "1g", 0, 0.5, 0.5], ["Mg", "2o", 0.5, 0.2578, 0], ["Mg", "2p", 0.5, 0.2511, 0.5], ["Mg", "2s", 0.5, 0, 0.2562], ["Mg", "2t", 0.5, 0.5, 0.2512], ["Mg", "4u", 0, 0.2551, 0.2551], ["O", "1b", 0.5, 0, 0], ["O", "1d", 0.5, 0, 0.5], ["O", "1f", 0.5, 0.5, 0], ["O", "1h", 0.5, 0.5, 0.5], ["O", "2m", 0, 0.2679, 0], ["O", "2n", 0, 0.2503, 0.5], ["O", "2q", 0, 0, 0.2626], ["O", "2r", 0, 0.5, 0.2623], ["O", "4v", 0.5, 0.2501, 0.2491]], "relaxed_in": "r²SCAN+U (U = 3 eV on Cu)", "starting_structure": "a calculated one from the Materials Project"}, "ground_state": {"method": "r²SCAN+U", "program": "dft", "energy_above_hull_meV_per_atom": 44}, "notes_on_the_results": {"notes": ["By their coarse meshes of k-points, the list's energies can be several meV off.", "Spins are opposed in all of the Cu–Cu pairs at 4.27 Å. The spins form alternating (111) layers, 3.5 Å apart. The pairs that O bridges at over 140° are Cu–O–Cu at 4.27 Å (180°), all opposed.", "This is the lowest state found from nine collinear starts. The list's distances and energies, per Cu, are from rougher runs with fewer k-points, on the structure relaxed from parallel spins. With the two compared states relaxed and with the full k-points, this state lies 20 meV per Cu below parallel spins. The list leaves out further states, from −1.7 up.", "The electrons with a U may settle in several states, and this is the lowest that a search found in this cell."]}}